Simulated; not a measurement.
{"formula": "Zr4FeIr", "space_group": "I422", "property": "Bader charges", "method": {"name": "r²SCAN, with Bader's analysis of the density", "program": "our DFT code", "known_error": "In our tests on over 100 crystals, our DFT code's and VASP's mean charges of an element differed by 0.01 e in the median, and by about 0.3 e at most, in perchlorates, where our DFT code's match a calculation with all the electrons."}, "notes": ["A Bader charge is not an oxidation state: in a salt it's usually smaller, and in an alloy it also counts how the atoms share the space.", "Our own script averages the atoms' charges, and gives any maximum of the density on a bond between two like atoms of a non-metal or metalloid to those atoms.", "Electrons between the atoms, as in an electride, count as an atom's unless the density has a maximum there.", "The values leave out spin–orbit coupling.", "The remaining notes are on the crystal's structure and ground state.", "r²SCAN puts the magnetic metals Cr, Fe and Co too low in energy beside many of their compounds, so one that has been made can seem unstable, most of all where that element is among its competing phases.", "r²SCAN can give a metal moments that are too large, or that the real one lacks, and can choose the wrong order."], "structure": {"cell": {"a": 6.419, "c": 5.771}, "sites": [["Zr", "8j", 0.1772, 0.6772, 0.25], ["Fe", "2a", 0, 0, 0], ["Ir", "2b", 0, 0, 0.5]], "relaxed_in": "r²SCAN", "starting_structure": "a calculated one, made by putting other elements into a structure from the Materials Project or the Crystallography Open Database and relaxing it with the learned potential PET-OMat"}, "values": {"mean_charges_e": {"Zr": 1.03, "Fe": -1.51, "Ir": -2.62}, "mean_basin_volumes_Å3": {"Zr": 17.9, "Fe": 20.3, "Ir": 27.1}}, "ground_state": {"method": "r²SCAN", "program": "our DFT code", "energy_above_hull_meV_per_atom": 75, "magnetic_order": "antiferromagnetic"}, "run_times": {"this_property": ["Our DFT code, r²SCAN single point with Bader charges (12 atoms, 360 k-points, spin-polarised): 66 s on 16 vCPUs (AMD EPYC)."]}}